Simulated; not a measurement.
{"formula": "ZnMnSnSe4", "space_group": "Imma", "property": "magnetic ground state among collinear orders", "method": {"name": "r²SCAN", "program": "dft", "known_error": "On metals of V to Ni other than oxides and halides in our tests, it told rightly whether a magnet has a net moment or is an antiferromagnet in 82 of 96, made strong magnets' net moments 14% too large on average, and gave moments to 13 of 22 that have no magnetic order. Its competing phases and elements may have used any of our builds. Put on one zero, their energies agreed within 0.13 meV per atom in nine of ten, but about one magnetic run in fifty ended in another state."}, "notes": ["The moments are spins alone, and a site's is that within a sphere whose radius is about 0.4 of its atom's shortest bond.", "The values with spin–orbit coupling rest on a further run, with no atom moved and the spins started along c. All the others leave it out.", "Plain r²SCAN's moments in the antiferromagnetic metals that we tested were about right where the measured ones are large, but 1 to 2 μB too high where those are about 2 μB or less. Plain r²SCAN also gives moments, small or large, to many metals that have no magnetic order.", "Without a U, r²SCAN can turn an insulating sulfide or selenide with moments into a metal, as r²SCAN did GaV₄S₈ in our tests, though most such metals had no gap in HSE06 either."], "caution": "Some of these results are doubtful; see the notes after them.", "structure": {"cell": {"a": 7.661, "b": 7.832, "c": 11.081}, "sites": [["Zn", "4e", 0, 0.25, 0.6438], ["Mn", "4c", 0.25, 0.25, 0.25], ["Sn", "4a", 0, 0, 0], ["Se", "8h", 0, 0.0182, 0.2439], ["Se", "8i", 0.2495, 0.25, 0.4945]], "relaxed_in": "r²SCAN", "starting_structure": "a calculated one from the Alexandria database"}, "values": {"magnetic_order": "antiferromagnetic", "kind_of_order_is_decided_in_this_method": true, "net_moment_μB_per_formula_unit": 0.0, "site_moments_μB": {"Mn": [4.3, -4.3]}, "with_spin_orbit": {"sizes_of_spin_moments_μB": {"Mn": 4.31}}, "without_it_on_the_same_k_points": {"sizes_of_spin_moments_μB": {"Mn": 4.31}}, "list_of_orders": [{"order": "the ground state's order (spins opposed in none of the Mn–Mn pairs at 3.84 Å and half at 6.78 Å)", "energy_meV_per_magnetic_atom": -11.9}, {"order": "spins opposed in none of the Mn–Mn pairs at 3.84 Å and all at 6.78 Å", "energy_meV_per_magnetic_atom": -9.8}, {"order": "parallel spins", "energy_meV_per_magnetic_atom": 0}, {"order": "spins opposed in all of the Mn–Mn pairs at 3.84 Å and none at 6.78 Å", "energy_meV_per_magnetic_atom": 10.9}]}, "ground_state": {"method": "r²SCAN", "program": "dft", "energy_above_hull_meV_per_atom": 46}, "notes_on_the_results": {"notes": ["By their coarse meshes of k-points, the list's energies can be several meV off.", "Spins are parallel out to 3.83 Å, and opposed in half of the Mn–Mn pairs at 6.78 Å and in none at 7.66 Å. The spins form alternating (011) layers, 6.4 Å apart.", "This is the lowest state found from seven collinear starts. The list's distances and energies, per Mn, are from rougher runs with fewer k-points, on the structure relaxed from parallel spins. With the two compared states relaxed and with the full k-points, this state lies 11.3 meV per Mn below parallel spins. The list leaves out further states, from +16.4 up."]}}